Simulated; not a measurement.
{"formula": "LaNiSi2", "space_group": "Cmcm", "property": "optical response and colour of a metal", "method": {"name": "r²SCAN", "program": "dft", "known_error": "In our tests on 21 metals, its reflectance near 633 nm missed the measured one by 4 percentage points in the median, but by 19 to 28 in copper, TiN and AuAl₂, and in an earlier test by 38 in VN."}, "notes": ["The spectrum is that of independent particles, without local fields or spin–orbit coupling. The free electrons' damping isn't calculated, but taken as 0.1 eV. The transitions between bands are smeared by 0.1 eV, and their lifetimes, which would smooth peaks and dips, are left out.", "A reflectance is a flat surface's at normal incidence, and the colour is that of its mirror reflection in daylight. They and ε are means over polarisations. The film is free-standing and has that mean ε, and the sunlight is AM1.5G. The sphere is far smaller than the wavelength, and a value for a range is a mean over photon energy.", "r²SCAN misplaces the f levels of La, so the transitions from or to them are unreliable.", "The lowest plasmon is taken as the first energy at which ε₁ rises through zero with an ε₂ under 2, or under 5 if that zero is sharp. The strongest peak of energy loss can lie far higher. Over 8 eV ε₁ often grazes zero, so the plasmon can be many eV wide, and another zero could have counted. Its energy hasn't been tested against measurement."], "structure": {"cell": {"a": 4.229, "b": 16.628, "c": 4.095}, "sites": [["La", "4c", 0, 0.108, 0.25], ["Ni", "4c", 0, 0.3178, 0.25], ["Si", "4c", 0, 0.4591, 0.25], ["Si", "4c", 0, 0.75, 0.25]], "relaxed_in": "r²SCAN", "starting_structure": "a calculated one from the Materials Project"}, "values": {"unscreened_plasma_energy_of_free_electrons_eV": 4.33, "least_unscreened_plasma_energy_over_polarisations_eV": 3.26, "polarisation_of_plasmon_and_onset": "along c", "lowest_plasmon_eV": 15.38, "interband_onset_eV": null, "reflectance_percent": {"450 nm": 44, "550 nm": 46, "633 nm": 49, "650 nm": 49}, "permittivity_at_633_nm": {"ε1": 1.9, "ε2": 17}, "interband_ε2": {"0.5 eV": 37, "0.75 eV": 20, "1 eV": 20, "1.25 eV": 20, "1.5 eV": 19, "2 eV": 16, "3 eV": 13, "5 eV": 10}, "colour_CIELAB": {"L*": 74, "a*": 1, "b*": 3, "C*": 3}, "sunlight_absorbed_by_an_opaque_piece_percent": 47, "daylight_through_a_10_nm_film_percent": 29, "width_of_hyperbolic_range_eV": 0.0, "absorption_of_a_small_sphere_in_water_um2_per_um3": {"400 to 700 nm": 16, "700 to 1350 nm": 6.8}, "mean_interband_ε2_from_800_to_2500_nm": 22}, "ground_state": {"method": "r²SCAN", "program": "dft", "energy_above_hull_meV_per_atom": 0, "magnetic_order": "none"}, "notes_on_the_results": {"notes": ["The free electrons' plasma energy is 4.33 eV (4.5 along a, 3.3 along b and 5.0 along c). The plasmon is given for light polarised along c, where the crystal conducts best. That polarisation's ε₁ first rises through zero at 1.82 eV, but with an ε₂ of 16 that is too damped to count as a plasmon. The lowest zero that is sharp, or has little loss, is the plasmon at 15.38 eV.", "For light polarised along c, the ε₂ of the transitions between bands is already over 1 at 0.3 eV, the lowest energy that is looked at, so no onset is given. A clear window, in which it stays under 1 just above the plasmon, is looked for only where the plasmon lies under 5 eV.", "The absorption of a small sphere of it in water has no strong, clear peak between 0.5 and 5 eV, but rises to 45 μm² per μm³ by 5 eV. The sphere's plasmon needs ε₁ near −3.5 and a small ε₂.", "From 4.12 eV to 5.44 eV, ε₁ is negative for one polarisation and positive for another, and that is the widest of several such stretches. But to count as hyperbolic it has to be larger in size than ε₂ in both, and no such range is 0.05 eV wide. Within that stretch it comes nearest at 5.01 eV, where ε is 0.59 + 11i along a, 1.1 + 9.1i along b and −1.3 + 11i along c."]}, "run_times": {"this_property": ["r²SCAN single point with independent-particle optics (8 atoms, 448 k-points, 77 empty bands): 21 min on 4 vCPUs (Intel Xeon)."]}}